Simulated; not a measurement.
{"formula": "AgCuCr2O4", "space_group": "P-6m2", "property": "band gap", "method": {"name": "HSE06, without phonons or spin–orbit coupling", "program": "dft", "known_error": "In our tests on 44 magnetic insulators of 3d metals, HSE06 missed the measured gap, mostly an edge of absorption, by 0.7 eV on average, and was usually too wide."}, "notes": ["Whether the gap is direct is judged in the zone of the magnetic cell, which is 4 times as large as the crystal's primitive cell and folds its bands.", "Excitations within a partly filled d shell can absorb light far below this gap.", "The remaining notes are on the crystal's structure and ground state.", "r²SCAN+U can choose the wrong magnetic order, or give one to a crystal that really has none."], "caution": "The crystal's structure or ground state is in some doubt; see the notes after the results.", "values": {"band_gap_eV": 2.71, "gap_type": "indirect", "least_direct_gap_eV": 2.81, "sizes_of_the_largest_moments_within_atomic_spheres_μB": {"Cr": 2.47}}, "structure": {"cell": {"a": 2.978, "c": 11.902}, "sites": [["Ag", "1a", 0, 0, 0], ["Cu", "1d", "1/3", "2/3", 0.5], ["Cr", "2i", "2/3", "1/3", 0.2608], ["O", "2g", 0, 0, 0.1763], ["O", "2h", "1/3", "2/3", 0.3457]], "relaxed_in": "r²SCAN+U (U = 1 eV on Cr)", "starting_structure": "a calculated one from the Open Quantum Materials Database"}, "ground_state": {"method": "r²SCAN+U", "program": "dft", "energy_above_hull_meV_per_atom": 0, "band_gap_eV": 1.72, "magnetic_order": "antiferromagnetic"}, "notes_on_the_results": {"notes": ["The remaining notes are on the crystal's structure and ground state.", "In its magnetic order, a distortion strains the crystal by up to 0.3% and shifts atoms by up to 0.01 Å, which is averaged out in the structure that is given."]}, "run_times": {"this_property": ["HSE06 single point with band energies (32 atoms, 20 k-points, bands at 9 k-points, spin-polarised): 5.0 min on 16 vCPUs (AMD EPYC)."]}}